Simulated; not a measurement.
{"material": "amorphous SiO₂/largely crystalline HfO₂ with an oxide layer of 75% Cs and 25% Mg", "family": "dipole layers between amorphous silica and largely crystalline hafnia", "design": {"dopant": "Cs", "codopant": "Mg", "share": 25}, "added_cations_1e14_per_cm2": {"Cs": 5.44, "Mg": 1.81}, "method": "Learned potentials made this structure. NEP89 quenched the two films, and PET-MAD relaxed them, and then, with every mass set to 25 u, melted the middle of the stack at 5000 K, held it at 3200 K for 4.5 ps, cooled it to 1400 K in 9 ps and then to 100 K, and relaxed it. r²SCAN at 500 eV (PAW, Γ point, dipole correction) then relaxed it for up to 12 steps, towards 0.12 eV/Å. Atoms tagged 0 stayed where the potentials put them, and those tagged 2 moved as one body. The undoped stacks' and crystalline oxides' values were calculated beforehand in the DFT code, with the same PAW files. A threshold shift is the vacuum step of a blank, which is the same stack with a layer of HfO₂, less this stack's.", "check_against_measurements": "This method missed its check: for six elements, differences between mean shifts were 0.32 V off, where 0.25 was allowed and predicting no change gives 0.44. That supports a large change's direction, and not its size. The other quantities are unchecked. No measured shift was compared for Cs.", "limits": "There is no silicon channel, gate metal or fixed charge, and the layer was put at the interface by hand. The potentials have no explicit long-range electrostatics. PET-MAD's energies favour large dipoles more than r²SCAN's do, so it probably exaggerates differences between layers. The slab's free faces can set its gap. The melt's height is fixed by an assumed volume for each oxide, which the added thickness mostly repeats.", "note": "This is one small glass. Its step scatters from glass to glass by 0.6 to 1.2 V, depending on the layer, so only the mean of many is a prediction. A state's shares are as the DFT code divides it among the atoms, and another division would give other shares.", "zero_of_the_shifts": "The blank only adds HfO₂ to HfO₂, which should shift nothing, yet its vacuum step lies 0.26 ± 0.05 V from that of the stack with no layer, for an unknown cause. So the zero of these shifts is unsure by about that much, and those from the blank were mostly more negative than the measured ones.", "threshold_shift_of_all_cells_V": {"mean": -1.752, "standard_error": 0.116, "cells": 122, "mean_from_the_stack_with_no_layer": -1.481}, "r2SCAN": {"vacuum_step_hafnia_less_silica_eV": -0.644, "slab_gap_eV": 4.07, "highest_filled_state_shares": {"Si": 0.0, "O": 0.94, "Hf": 0.04, "Cs": 0.01, "Mg": 0.0}, "lowest_empty_state_shares": {"Si": 0.02, "O": 0.49, "Hf": 0.12, "Cs": 0.33, "Mg": 0.05}, "threshold_shift_V": -1.448, "largest_force_left_eV_per_angstrom": 0.106, "dopants": {"Cs": {"effective_coordination_number": 5.1, "oxygen_bond_angstrom": 3.031, "share_of_its_oxygens_on_Si": 0.57, "share_of_its_oxygens_on_Hf": 0.43}, "Mg": {"effective_coordination_number": 4.05, "oxygen_bond_angstrom": 2.003, "share_of_its_oxygens_on_Si": 0.14, "share_of_its_oxygens_on_Hf": 0.86}}, "Si_O_Si_bridges": 46, "oxygens_on_one_Si": 4, "O_O_bonds": 0}, "structure_from_the_learned_potentials": {"cell_angstrom": [10.5, 10.5, 30.0], "elements": "Si O Si Si Si O O O O Si O O Si O O O O O Si O O Si O O Si Si O Si O Si O O O O Si O O Si O Si O O O Si Si O Si Si Si O Si O O O Si O O O O O O O O Si O O O O O Si O O O Hf Hf Hf Hf Hf Hf O Hf O Hf O O O O O Hf Hf O O O O Hf O O O Hf O O O O O Hf O O O O Hf Hf Hf Hf O O O O O O O O Hf O Hf O O O Hf O O O O Hf O O O O Hf O Hf O O Hf O Cs Cs O Cs Cs Mg O O Mg O O Cs Cs", "tags": "1111011000111011111000110010011000100100011110010011110001100100001101111212212111112121222112222111121212112122121122111121122111221122222212221111111111111", "positions_angstrom": [[8.465, 8.55, 11.503], [8.777, 10.04, 11.925], [6.489, 7.447, 13.316], [2.167, 7.069, 9.542], [8.864, 7.868, 6.449], [10.02, 1.939, 12.211], [1.265, 5.751, 9.877], [5.533, 2.681, 6.786], [7.373, 4.471, 6.146], [2.384, 2.802, 9.002], [3.241, 9.245, 12.862], [9.495, 4.338, 10.406], [5.08, 4.899, 11.847], [10.433, 10.126, 8.677], [4.451, 9.939, 10.551], [8.776, 1.229, 9.897], [9.455, 7.725, 10.454], [3.18, 1.623, 9.785], [8.125, 7.436, 9.483], [9.747, 3.645, 5.497], [7.304, 3.575, 8.59], [9.928, 2.061, 5.878], [5.906, 6.046, 12.644], [0.646, 8.923, 12.959], [4.35, 5.27, 8.906], [6.373, 3.944, 7.297], [2.251, 7.913, 10.906], [0.784, 9.171, 7.665], [3.167, 4.187, 8.787], [2.3, 5.177, 13.162], [0.986, 4.63, 12.262], [6.188, 0.344, 5.768], [8.029, 0.079, 7.613], [1.421, 7.861, 8.35], [0.619, 4.487, 10.655], [2.064, 2.247, 7.538], [4.922, 0.519, 8.12], [5.921, 1.929, 11.918], [10.311, 8.581, 6.528], [8.949, 4.845, 6.279], [3.718, 6.763, 8.986], [2.152, 6.801, 13.348], [8.053, 7.625, 12.788], [8.498, 4.576, 9.133], [4.561, 0.792, 9.653], [1.906, 10.106, 6.982], [2.13, 1.106, 6.405], [8.876, 1.131, 11.54], [5.07, 1.144, 6.62], [5.334, 5.141, 7.638], [4.607, 9.764, 12.158], [5.737, 8.753, 12.668], [5.679, 1.745, 10.336], [7.686, 5.897, 9.582], [7.746, 10.481, 6.007], [3.649, 1.097, 5.822], [9.071, 6.394, 5.774], [5.228, 4.969, 10.247], [5.579, 3.441, 12.415], [9.815, 1.931, 7.506], [0.899, 1.515, 5.407], [4.994, 0.797, 12.709], [9.45, 4.824, 7.836], [9.256, 0.728, 8.445], [8.181, 7.773, 7.934], [7.981, 8.925, 5.567], [3.502, 4.984, 12.088], [7.466, 1.697, 12.234], [8.751, 1.072, 5.29], [1.946, 8.224, 12.476], [7.208, 8.438, 10.388], [1.165, 3.121, 9.989], [8.732, 9.091, 20.871], [6.997, 9.177, 24.281], [5.238, 7.635, 19.532], [8.747, 6.593, 23.182], [5.244, 1.342, 23.179], [3.408, 5.011, 20.626], [5.245, 6.591, 23.183], [1.836, 3.445, 17.345], [6.958, 4.89, 20.535], [7.027, 1.022, 18.907], [5.326, 2.289, 18.984], [1.578, 6.728, 17.348], [1.744, 10.472, 24.65], [10.386, 1.086, 19.064], [10.5, 5.185, 22.703], [1.694, 6.376, 20.968], [10.496, 9.18, 24.282], [1.745, 6.592, 23.186], [10.492, 10.434, 22.698], [5.21, 9.087, 20.875], [8.728, 3.771, 20.942], [3.494, 10.429, 22.695], [10.496, 3.928, 24.284], [6.997, 2.455, 22.892], [1.743, 2.778, 24.707], [5.286, 6.307, 21.097], [8.71, 7.639, 19.527], [6.972, 8.77, 18.999], [10.293, 6.179, 19.074], [8.747, 8.029, 24.709], [8.665, 1.082, 21.054], [5.245, 10.47, 24.652], [6.953, 10.237, 20.56], [10.497, 7.71, 22.892], [10.145, 3.677, 18.85], [5.022, 3.842, 20.294], [8.744, 10.471, 24.656], [1.777, 7.569, 19.2], [8.747, 1.342, 23.181], [3.496, 9.178, 24.28], [0.064, 10.219, 20.526], [1.745, 8.032, 24.71], [5.322, 1.108, 20.965], [10.426, 8.687, 18.99], [6.998, 10.428, 22.696], [3.495, 7.704, 22.894], [1.79, 9.106, 20.633], [3.581, 8.777, 18.886], [1.729, 1.066, 21.046], [3.445, 10.361, 20.502], [10.495, 2.462, 22.889], [8.74, 2.326, 19.462], [8.711, 6.318, 21.068], [6.997, 7.704, 22.892], [8.743, 5.22, 24.653], [0.524, 4.969, 17.407], [7.125, 3.534, 18.98], [6.972, 6.311, 19.105], [5.246, 2.778, 24.706], [3.492, 5.177, 22.7], [10.462, 4.861, 20.594], [3.634, 6.266, 19.106], [6.993, 5.178, 22.698], [3.495, 2.455, 22.892], [5.244, 5.219, 24.656], [3.494, 3.926, 24.283], [8.747, 2.779, 24.709], [1.743, 1.344, 23.178], [4.896, 2.834, 17.11], [5.246, 8.029, 24.706], [6.996, 3.926, 24.281], [1.745, 5.221, 24.662], [3.603, 7.834, 15.744], [1.74, 1.325, 13.466], [1.799, 3.879, 20.326], [9.883, 7.954, 15.277], [6.454, 0.097, 15.938], [1.614, 2.286, 19.07], [3.506, 1.287, 19.054], [2.639, 4.42, 14.534], [3.318, 3.552, 16.212], [9.776, 5.079, 16.018], [6.424, 7.467, 14.886], [6.892, 5.019, 16.484], [8.748, 4.29, 13.375]]}, "structure_after_r2SCAN": {"cell_angstrom": [10.5, 10.5, 30.0], "elements": "Si O Si Si Si O O O O Si O O Si O O O O O Si O O Si O O Si Si O Si O Si O O O O Si O O Si O Si O O O Si Si O Si Si Si O Si O O O Si O O O O O O O O Si O O O O O Si O O O Hf Hf Hf Hf Hf Hf O Hf O Hf O O O O O Hf Hf O O O O Hf O O O Hf O O O O O Hf O O O O Hf Hf Hf Hf O O O O O O O O Hf O Hf O O O Hf O O O O Hf O O O O Hf O Hf O O Hf O Cs Cs O Cs Cs Mg O O Mg O O Cs Cs", "tags": "1111011000111011111000110010011000100100011110010011110001100100001101111212212111112121222112222111121212112122121122111121122111221122222212221111111111111", "positions_angstrom": [[8.362, 8.541, 11.506], [8.678, 10.028, 11.935], [6.344, 7.48, 13.304], [2.172, 7.082, 9.534], [8.864, 7.868, 6.449], [9.999, 1.899, 12.196], [1.258, 5.767, 9.837], [5.533, 2.681, 6.786], [7.373, 4.471, 6.146], [2.384, 2.802, 9.002], [3.17, 9.31, 12.841], [9.466, 4.344, 10.371], [4.996, 4.887, 11.861], [10.433, 10.126, 8.677], [4.4, 9.947, 10.514], [8.756, 1.212, 9.891], [9.384, 7.71, 10.49], [3.16, 1.625, 9.789], [8.086, 7.441, 9.479], [9.747, 3.645, 5.497], [7.304, 3.575, 8.59], [9.928, 2.061, 5.878], [5.772, 6.047, 12.684], [0.573, 8.974, 12.91], [4.35, 5.27, 8.906], [6.373, 3.944, 7.297], [2.228, 7.972, 10.866], [0.784, 9.171, 7.665], [3.167, 4.187, 8.787], [2.161, 5.24, 13.082], [0.875, 4.693, 12.192], [6.188, 0.344, 5.768], [8.029, 0.079, 7.613], [1.421, 7.861, 8.35], [0.58, 4.51, 10.594], [2.064, 2.247, 7.538], [4.922, 0.519, 8.12], [5.892, 1.936, 11.898], [10.311, 8.581, 6.528], [8.949, 4.845, 6.279], [3.718, 6.763, 8.986], [2.119, 6.859, 13.234], [7.915, 7.607, 12.772], [8.475, 4.592, 9.115], [4.541, 0.801, 9.642], [1.906, 10.106, 6.982], [2.13, 1.106, 6.405], [8.839, 1.111, 11.536], [5.07, 1.144, 6.62], [5.334, 5.141, 7.638], [4.537, 9.786, 12.12], [5.657, 8.747, 12.55], [5.654, 1.762, 10.314], [7.644, 5.902, 9.555], [7.746, 10.481, 6.007], [3.649, 1.097, 5.822], [9.071, 6.394, 5.774], [5.196, 4.977, 10.268], [5.537, 3.438, 12.41], [9.815, 1.931, 7.506], [0.899, 1.515, 5.407], [4.953, 0.806, 12.671], [9.45, 4.824, 7.836], [9.256, 0.728, 8.445], [8.181, 7.773, 7.934], [7.981, 8.925, 5.567], [3.412, 4.909, 12.096], [7.436, 1.717, 12.199], [8.751, 1.072, 5.29], [1.883, 8.295, 12.428], [7.15, 8.452, 10.342], [1.146, 3.141, 9.957], [7.753, 9.264, 20.625], [6.006, 9.372, 24.044], [4.265, 7.837, 19.322], [7.756, 6.788, 22.945], [4.254, 1.536, 22.942], [2.424, 5.209, 20.4], [4.254, 6.786, 22.946], [0.932, 3.629, 17.17], [5.977, 5.106, 20.299], [6.102, 1.216, 18.719], [4.394, 2.455, 18.826], [0.7, 6.966, 17.129], [0.753, 10.667, 24.413], [9.406, 1.313, 18.817], [9.509, 5.38, 22.466], [0.729, 6.583, 20.75], [9.505, 9.375, 24.045], [0.754, 6.786, 22.949], [9.501, 10.629, 22.461], [4.247, 9.277, 20.663], [7.76, 3.966, 20.744], [2.503, 10.624, 22.458], [9.505, 4.123, 24.047], [6.006, 2.65, 22.655], [0.752, 2.973, 24.47], [4.306, 6.501, 20.863], [7.739, 7.842, 19.265], [5.99, 8.979, 18.754], [9.386, 6.428, 18.859], [7.756, 8.224, 24.472], [7.71, 1.261, 20.829], [4.254, 10.665, 24.415], [5.99, 10.418, 20.343], [9.506, 7.905, 22.654], [9.114, 3.941, 18.592], [4.03, 4.047, 20.071], [7.753, 10.666, 24.419], [0.804, 7.783, 18.994], [7.756, 1.537, 22.944], [2.505, 9.373, 24.043], [-0.93, 10.435, 20.279], [0.754, 8.226, 24.473], [4.35, 1.291, 20.735], [9.439, 8.925, 18.723], [6.007, 10.623, 22.459], [2.504, 7.899, 22.657], [0.794, 9.318, 20.398], [2.617, 8.994, 18.685], [0.735, 1.269, 20.796], [2.468, 10.547, 20.268], [9.504, 2.657, 22.652], [7.775, 2.548, 19.262], [7.724, 6.511, 20.802], [6.006, 7.899, 22.656], [7.752, 5.415, 24.416], [-0.341, 5.199, 17.236], [6.151, 3.734, 18.792], [5.986, 6.508, 18.846], [4.255, 2.973, 24.469], [2.501, 5.372, 22.463], [9.472, 5.074, 20.367], [2.664, 6.469, 18.883], [6.002, 5.373, 22.461], [2.504, 2.65, 22.655], [4.253, 5.414, 24.419], [2.503, 4.121, 24.046], [7.756, 2.974, 24.472], [0.752, 1.538, 22.941], [4.078, 2.89, 16.937], [4.255, 8.224, 24.469], [6.005, 4.121, 24.044], [0.754, 5.416, 24.426], [3.167, 7.566, 15.817], [1.731, 1.389, 13.416], [0.799, 4.096, 20.085], [9.468, 8.425, 15.269], [5.901, 0.002, 16.047], [0.67, 2.456, 18.89], [2.538, 1.481, 18.847], [2.322, 4.543, 14.498], [2.516, 3.635, 16.177], [8.984, 5.388, 15.815], [6.196, 7.592, 14.86], [6.173, 4.965, 16.164], [8.627, 4.322, 13.276]]}, "run_times": ["melt and quench of 2 cells with the learned potential PET-MAD, 64 runs (157 atoms): 2,923 to 5,324 s each on 4 vCPUs (AMD EPYC, Intel Xeon).", "r²SCAN relaxation, 126 runs (157 atoms): 111 to 1,093 s each on 16 vCPUs (AMD EPYC, Intel Xeon).", "HSE06 single point, 4 runs (157 atoms): 379 to 848 s each on 16 vCPUs (AMD EPYC, Intel Xeon)."]}